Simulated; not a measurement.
{"formula": "CsLiDy2S4", "space_group": "Cmcm", "property": "effective masses", "method": {"name": "r²SCAN+rVV10 without spin–orbit coupling or phonons, as the bare bands' conductivity masses, averaged over each edge's carriers at 300 K", "program": "Our DFT code and BoltzTraP2 26.3.1", "known_error": "We have no test with 4f electrons in the core, and in our tests against HSE06 with spin–orbit coupling, r²SCAN's mean masses were 8% off for the electrons of 12 semiconductors and 13% off for the holes of nine, which were mostly too light."}, "notes": ["A carrier's mass is the harmonic mean over directions.", "The distance to the next band is the least at one k-point, among the states within 0.1 eV of the edge.", "Real 4f levels, which are left out, can lie within the gap, and then take the place of a band edge.", "Coordinates of k are in the reciprocal axes of the conventional cell.", "The remaining notes are on the crystal's structure and ground state.", "Dy is calculated as trivalent, with its 4f electrons held in the core, so their moment and levels are left out. Its PAW file is pslibrary's, regenerated with an added f projector that was set by agreement with VASP.", "The gap in r²SCAN+rVV10 is usually too narrow, but the 4f levels that are left out, above all Pr's and Tb's, can really lie inside a wide gap, and make the real one narrower still."], "structure": {"cell": {"a": 4.042, "b": 13.744, "c": 14.023}, "sites": [["Cs", "4c", 0, 0.1047, 0.25], ["Li", "4c", 0, 0.8241, 0.25], ["Dy", "8f", 0, 0.3656, 0.0599], ["S", "4a", 0, 0, 0], ["S", "4c", 0, 0.4101, 0.25], ["S", "8f", 0, 0.2581, 0.6026]], "relaxed_in": "r²SCAN+rVV10", "starting_structure": "a calculated one from the Alexandria database"}, "values": {"electron_mass_mₑ": 0.55, "electron_masses_by_direction_mₑ": {"along a": 0.28, "along b": 0.82, "along c": 1.5}, "electron_density_of_states_mass_mₑ": 0.68, "effective_density_of_conduction_states_at_300_K_per_cm3": 1.4e+19, "conduction_bottom_at": "zone-boundary point k = (0, 1, 0)", "distance_to_the_next_conduction_band_eV": 0.04, "hole_mass_mₑ": 1.5, "hole_masses_by_direction_mₑ": {"along c": 0.86, "along a": 1.7, "along b": 3.5}, "hole_density_of_states_mass_mₑ": 3.1, "effective_density_of_valence_states_at_300_K_per_cm3": 1.4e+20, "valence_top_at": "near k = (0, 1, 0.39)", "distance_to_the_next_valence_band_eV": 0.0}, "ground_state": {"method": "r²SCAN+rVV10", "program": "our DFT code", "energy_above_hull_meV_per_atom": 15, "magnetic_order_without_4f_moments": "none"}, "run_times": {"this_property": ["Our DFT code, r²SCAN+rVV10 single point with band energies, 6 runs (16 atoms, 24 k-points): from 13 s (bands at 164 k-points) to 35 s (bands at 320 k-points) on 16 vCPUs (Intel Xeon), summing to 2.2 min.", "Our DFT code, r²SCAN+rVV10 single point with band energies (16 atoms, 24 k-points, bands at 1 k-point): 19 s on 4 vCPUs (Intel Xeon).", "BoltzTraP2, band interpolation and Boltzmann transport (16 atoms, 8 bands, 660 irreducible k-points): 19 s on 4 vCPUs (AMD EPYC).", "Together these used 39 vCPU-minutes."]}}